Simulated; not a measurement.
{"formula": "YAgIn2", "space_group": "I4/mmm", "property": "relaxed structure and formation energy", "method": {"name": "r²SCAN", "program": "dft", "known_error": "On alloys and other crystals with few anions or none in our tests, it missed measured formation enthalpies by 0.05 eV per atom and volumes by 1.5% on average. Its competing phases and elements may have used one too. Put on one zero, their energies agreed within 0.13 meV per atom in nine of ten, but about one magnetic run in fifty ended in another state."}, "notes": ["A learned potential took the relaxation's first steps, and DFT finished it. No distortion of lower symmetry was looked for, except any that an order of spins or orbitals brings, so the crystal may be unstable against one.", "The hull is built from a list of measured and predicted phases of these elements, in the same method. Most of those were relaxed by a learned potential and then loosely by DFT, which in a few left the potential's cell as it was.", "In our tests the cohesive energies of 22 transition metals missed by 0.4 eV per atom on average, and a compound carries its elements' errors in proportion.", "The states at the Fermi level are averaged over about 0.1 eV.", "A label such as In1 counts that element's sites, in the structure's order.", "The formation energy is relative to hcp Y (ferromagnetic in r²SCAN, unlike the real metal; the moments lower it by about 40 meV per atom), fcc Ag and tetragonal In.", "Our list of phases has no other structure of this formula, so none was compared."], "values": {"formation_energy_eV_per_atom": -0.467, "energy_above_hull_meV_per_atom": 2, "cohesive_energy_eV_per_atom": 3.41, "band_gap_eV": 0.0, "states_at_fermi_level_per_eV_per_atom": 0.31, "unenhanced_sommerfeld_coefficient_mJ_per_K2_per_mol_of_atoms": 0.73, "density_g_per_cm3": 7.7, "volume_Å3_per_atom": 22.99, "magnetic_order": "none", "dimensions_of_bonding": 3, "is_polar": false, "nearest_neighbours_Å": {"Ag–In": 2.92, "Y–Ag": 3.09, "Y–In": 3.2}, "neighbours": {"Y": "4 Ag at 3.09 Å and 8 In (4 at 3.20 and 4 at 3.32 Å)", "Ag": "4 In at 2.92 Å, 4 Y at 3.09 Å and 4 Ag at 3.31 Å [distorted cuboctahedron]", "In1": "4 Y at 3.20 Å and 8 In (4 at 3.31 and 4 at 3.39 Å) [cuboctahedron]", "In2": "4 Ag at 2.92 Å, 4 Y at 3.32 Å and 4 In at 3.39 Å"}, "lowest_mixture_of_other_formulas": [{"formula": "YIn3", "space_group": "Pm-3m", "share_of_atoms": 0.5, "formation_energy_eV_per_atom": -0.528, "structure_is_from": "the Materials Project"}, {"formula": "YAg2In", "space_group": "Fm-3m", "share_of_atoms": 0.5, "formation_energy_eV_per_atom": -0.41, "structure_is_from": "the Materials Project"}], "energy_above_that_mixture_meV_per_atom": 2}, "structure": {"cell": {"a": 4.686, "c": 16.754}, "sites": [["Y", "4e", 0, 0, 0.1297], ["Ag", "4d", 0, 0.5, 0.25], ["In", "4c", 0, 0.5, 0], ["In", "4e", 0, 0, 0.3541]], "relaxed_in": "r²SCAN", "before_relaxation": {"source": "a calculated one from the Alexandria database", "space_group": "I4/mmm", "cell": {"a": 4.71, "c": 16.922}, "sites": [["Y", "4e", 0, 0, 0.1297], ["Ag", "4d", 0, 0.5, 0.25], ["In", "4c", 0, 0.5, 0], ["In", "4e", 0, 0, 0.3547]]}}, "notes_on_the_results": {"notes": ["The relaxed crystal is itself among the listed phases, one from Alexandria.", "No lower state came from starting with parallel spins."]}, "run_times": {"relaxation_and_ground_state": ["The learned potential PET-MAD, first guess at the structure, which DFT may not use (8 atoms): 13 s on 4 vCPUs (AMD EPYC).", "r²SCAN single point, 5 runs (8 atoms): from 7 s (243 k-points, light settings) to 20 s (243 k-points, spin-polarised, light settings) on 4 vCPUs (AMD EPYC), summing to 70 s.", "r²SCAN relaxation (8 atoms, 243 k-points, 5 steps): 19 s on 4 vCPUs (AMD EPYC).", "r²SCAN single point with band energies (8 atoms, 243 k-points, bands at 127 k-points): 28 s on 4 vCPUs (AMD EPYC).", "Together these used 8.7 vCPU-minutes."]}}